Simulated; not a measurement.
{"formula": "Ti2MnFeIr2Al2", "space_group": "P-4m2", "property": "magnetocrystalline anisotropy and orbital moments", "method": {"name": "r²SCAN with spin–orbit coupling, in the projected form, by second variation, summed by tetrahedra", "program": "dft", "known_error": "On 20 ferromagnetic metals in our tests, given their measured structures and orders, it had the measured easy direction for 16 and the anisotropy constant within a factor of two for 10, but another order can reverse its sign. r²SCAN has no unique form for spins that can tilt. On 60 random magnets with small cells, in the DFT code but with smearing, older PAW data and coarser k-meshes, the spin–orbit part in its multicollinear form, which we trust less, differed from the projected form's by a median of 21%, and had the other sign for 6. In the projected form, second variation came within 10% of self-consistent runs for 56 of the 58 of those that had both."}, "notes": ["In the calculated order, spins are parallel out to 4.24 Å, and opposed in all of the Fe–Mn pairs at 4.31 Å and in none of the Fe–Fe pairs at 6.00 Å. The real crystal's pattern can be another.", "With so heavy an element, second variation can be a third off a self-consistent result.", "The anisotropy is for 0 K, and includes the dipolar energy. We haven't tested the orbital moments against measurements.", "An element's sites are numbered as they come in the structure.", "The remaining notes are on the crystal's structure and ground state.", "r²SCAN puts the magnetic metals Cr, Fe and Co too low in energy beside many of their compounds, so one that has been made can seem unstable, most of all where that element is among its competing phases.", "r²SCAN can give a metal moments that are too large, or that the real one lacks, and can choose the wrong order."], "values": {"anisotropy_constant_MJ_per_m3": -7.54, "anisotropy_energy_meV_per_magnetic_atom": -2.6, "easy_plane_at_right_angles_to": "c", "direction_is_clear_of_the_k_point_error": true, "field_that_turns_it_out_of_the_plane_T": 86, "spin_magnetisation_T": 0.22, "orbital_moments_μB": {"spins along c": {"Ti": -0.008, "Mn": 0.054, "Fe": 0.032, "Ir1": 0.013}, "spins along a": {"Ti": 0.009, "Mn": 0.033, "Fe": 0.041, "Ir1": 0.012}}}, "structure": {"cell": {"a": 4.242, "c": 6.193}, "sites": [["Ti", "2g", 0, 0.5, 0.2629], ["Mn", "1a", 0, 0, 0], ["Fe", "1c", 0.5, 0.5, 0.5], ["Ir", "1b", 0.5, 0.5, 0], ["Ir", "1d", 0, 0, 0.5], ["Al", "2g", 0, 0.5, 0.7423]], "relaxed_in": "r²SCAN", "starting_structure": "a calculated one from the Open Quantum Materials Database"}, "ground_state": {"method": "r²SCAN", "program": "dft", "energy_above_hull_meV_per_atom": 18, "magnetic_order": "ferrimagnetic"}, "notes_on_the_results": {"notes": ["Spin–orbit coupling is added to the collinear state by second variation. In r²SCAN the spin moments within atomic spheres are Ti 0.08, Mn 3.51, Fe −1.87, Ir1 0.11 μB. The magnetic atoms are taken to be those of Mn and Fe.", "The spins lie in the plane at right angles to c. Along c they cost 2.62 meV per magnetic atom more, so K = −7.54 MJ/m³, to within about 0.08 from the k-points and how they are summed.", "In meV per magnetic atom, the energy along a less that along c is made of −2.60 from spin–orbit coupling in second variation with smearing, +0.00 from removing the smearing and −0.02 from the dipolar fields between the atoms (without a sample's shape). Half the change in each element's spin–orbit energy is Ti +0.01, Mn +0.08, Fe +0.08, Ir −2.63, Al +0.00. That splits what two elements cause together equally between them, and would add up to the first part if second order were exact.", "Orbital moments are means over a site's atoms, projected on orthogonalised (Löwdin) atomic orbitals, in second variation, and positive where parallel to the atom's spin.", "As a magnet it has no easy axis, and so no magnetic hardness.", "The dipolar part is summed over the spin density of the run without spin–orbit coupling. It leaves out each atom's field on itself, taking an atom to be all the points that lie nearest to it.", "In its projected form, r²SCAN sees the spin density only along the direction that is being tested, so a tilt of the spins away from that direction has no exchange field.", "The finest k-mesh has 3,456 points. The directions' energies are summed on it by tetrahedra, which have no smearing but converge more slowly with the k-mesh. The density, the spin and orbital moments and the elements' shares have a Gaussian smearing of 0.1 eV. The PAW data and the cutoff, of 627 eV, are the defaults of the DFT code."]}, "run_times": {"this_property": ["r²SCAN single point (8 atoms, 432 k-points, spin-polarised): 38 s on 4 vCPUs (Intel Xeon).", "NumPy and SciPy, dipolar sum over the spin density: 4 s on 4 vCPUs (Intel Xeon).", "r²SCAN single point with force-theorem magnetic anisotropy, continued from the converged state (8 atoms, 432 k-points, 3,456-point k-mesh for the non-self-consistent bands, spin-polarised): 5.0 min on 4 vCPUs (Intel Xeon).", "Together these used 23 vCPU-minutes."]}}